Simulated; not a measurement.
{"formula": "Sc2Ru3Si", "space_group": "P6_3/mmc", "property": "electric field gradients and quadrupole couplings", "method": {"name": "r²SCAN", "program": "dft", "known_error": "In our tests on 74 crystals, none a known magnet or with a U, 83 quadrupole couplings lay typically 10% from the measured ones, but small ones can be far off, and in four salts with nearly degenerate d orbitals Fe's Mössbauer splittings were mostly 1.6 to 3 times too large."}, "notes": ["The gradients are for atoms at rest. Vzz is the tensor's principal value of largest size. A coupling is the size of eQVzz/h, for the isotope's tabulated quadrupole moment Q (Stone, IAEA, INDC(NDS)-0833, 2021).", "The gradients are those of the magnetic state, whose order, uneven filling of the orbitals or slight distortion can give a site a gradient or an asymmetry that the structure's symmetry forbids. Where it makes a site's atoms differ, the largest is given. An NQR line leaves out the hyperfine field of that order, which would split it.", "The remaining notes are on the crystal's structure and ground state.", "r²SCAN can give a metal moments that are too large, or that the real one lacks, and can choose the wrong order."], "caution": "Some of these results are doubtful; see the notes after them.", "structure": {"cell": {"a": 5.287, "c": 7.846}, "sites": [["Sc", "4f", "1/3", "2/3", 0.0641], ["Ru", "6h", 0.8291, 0.6582, 0.25], ["Si", "2a", 0, 0, 0]], "relaxed_in": "r²SCAN", "starting_structure": "a calculated one from the Alexandria database"}, "values": {"sites": {"Sc": {"Vzz_1e21_V_per_m2": -0.25, "asymmetry": 0.0, "Vzz_axis": "along c (towards a neighbouring Sc)", "isotope": "45Sc", "quadrupole_coupling_size_MHz": 1.33, "highest_NQR_line_MHz": 0.285}, "Ru": {"Vzz_1e21_V_per_m2": -9.24, "asymmetry": 0.66, "isotope": "101Ru", "quadrupole_coupling_size_MHz": 103, "highest_NQR_line_MHz": 28.8}, "Si": {"Vzz_1e21_V_per_m2": -3.11, "asymmetry": 0.0}}}, "ground_state": {"method": "r²SCAN", "program": "dft", "energy_above_hull_meV_per_atom": 69, "magnetic_order": "ferromagnetic", "kind_of_order_is_decided_in_this_method": false}, "notes_on_the_results": {"notes": ["At Ru and Si, a coarser mesh of k-points may change the gradient by up to a quarter, or by 0.04 × 10²¹ V/m² where it is small.", "The remaining notes are on the crystal's structure and ground state.", "The magnetic order is undecided, since the lowest states are too close to rank with confidence.", "The ground state leaves out spin–orbit coupling, which is strong on Ru, and can change or remove the moments, and with them the order and any gap."]}, "run_times": {"this_property": ["r²SCAN single point with electric field gradients, 2 runs (12 atoms, spin-polarised): 31 s (700 k-points) and 46 s (1,152 k-points) on 16 vCPUs."]}}